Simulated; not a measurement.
{"fragment": "RuO4", "formula": "RuO4", "covered_by": "C2H5*, 5 in the cell, or 4.7 a nm²", "face": "RuAl(100)", "about": "Part of a network of reactions for the thermal atomic layer deposition of RuAl on itself. The slab was cut from the crystal at rev-vdW-DF2's lattice (a = 2.993 Å), and is 8.8 Å thick, with its lowest 57% of atoms held and Al outermost. In rev-vdW-DF2 it had the lowest surface energy of 8 endings of 5 low-index faces that aren't polar, each in its smallest cell, at chemical potentials midway between those of the film's equilibria with its two neighbouring solids. In rev-vdW-DF2's tests of this slab with Cl, CO and an adatom, a finer k-mesh than the energies' moved an energy of adsorption by up to 0.02 eV (0.9%), a wider cell (where the site was the same) by 0.02 eV (0.9%), and more held layers by 0.02 eV (1.2%), where the percentages are of those energies' mean size.", "method": "Plane-wave PAW DFT in our DFT code. rev-vdW-DF2 made the structures and vibrations, from starts that learned potentials proposed, and r²SCAN+rVV10, optB88-vdW and RPBE are single points on those structures. optB88-vdW is close kin to rev-vdW-DF2, so their agreement shows little. RPBE has no dispersion, so it binds large fragments too weakly, to the slab and to each other. A star marks what is adsorbed. Energies are electronic, with no zero-point energy unless they say so. PET-MAD ran with D3 dispersion. The slab is Al48Ru36, with its lowest 48 atoms held, in a cell of 1.07 nm² by 27.5 Å, with a dipole correction. Its k-mesh is 2×2 shifted for structures and 3×3 for energies, which are extrapolated from a Gaussian smearing of 0.2 eV. Each energy had a search for lower electronic states. rev-vdW-DF2's also tested for a magnet, and the other methods have spin only where it found one. In a bond or a structure the slab's atoms are marked (s) and the layer's (l), and z is from the slab's highest atom under the layer alone. Atoms count as bonded within 1.22 times the sum of their covalent radii plus 0.1 Å, and hollows of different stacking aren't told apart. Wavenumbers are with the slab held still, so by the reduced mass the stretch of a bond to one of its atoms is too low, by up to about half where that atom is much the lighter. The layer is held still too, so the stretch of a heavy atom's bond to one of its light atoms can be several times too low. The layer's copies are spectators, and whatever the equation names is added to them. Every structure has that same count, which stay whole on the slab but are arranged anew, and its energy is taken against the layer alone, as its own search arranged it, which needn't be the lowest way. What is added can squeeze the spectators into the rest of a small cell, which can cost more than on a wide face at this coverage. Only a metal atom that is added, bare or in a complex, may bond to spectators, and not if one of its ligands is their like. Any other bond to one counts as another species, and so as another step. Whether such a layer would form, or last at a process's temperature, isn't tested here.", "the_layer_alone_in_rev-vdW-DF2": {"copies_by_their_bonds": {"C to 1 Al": 5}}, "known_errors": ["Against 9 binding energies of H, O and small molecules on Ru, Rh and Ir, derived from measurements, the mean absolute error was 0.33 eV (29% of the mean size) in rev-vdW-DF2, 0.49 (43%) in r²SCAN+rVV10, 0.33 (29%) in optB88-vdW and 0.29 (25%) in RPBE. In rev-vdW-DF2, all of them were too strong. RPBE's error is mostly that of NH₃ and two alkanes, which it binds too weakly or not at all. In rev-vdW-DF2, 7 differences between them of over 0.2 eV (0.61 on average) were 25% off, and 100% had the right sign. So rev-vdW-DF2 missed our pass mark (0.2 eV and 25%, with differences under 50% off and 85% right in sign). Trends between faces are barely tested. No measured case had a halogen, a precursor or a large ligand, or was on Mo or a compound.", "In all 26 whole reactions that were checked against tabulated enthalpies (of metal halides, carbonyls and RuO₄), all four methods put the way from the gaseous precursor to the film too far uphill, by a mean 1.6 to 1.9 eV a molecule (47% to 57% of the mean size). Their spread doesn't show this error, and how it's shared among the steps is unknown.", "That check is of clean faces. Among spectators only two values were checked, water's binding among O on Ru and CO's barrier to burning among O on Rh (with 0.44 of a layer, against the measured 0.5), and the mean absolute error was 0.18 eV (20% of the mean size) in rev-vdW-DF2, 0.33 (37%) in r²SCAN+rVV10, 0.18 (21%) in optB88-vdW and 0.27 (30%) in RPBE. These are too few for a pass.", "A lower arrangement may exist. A fragment that is no step's reactant has seldom had such a start.", "Of 161 random states and tops on covered faces, a search twice as long from another seed found one lower by over 0.1 eV for 29 (18%), by 1.12 eV at most, and only a higher one for 25. It found one for 1 of the 2 that had none.", "In 14 random cases with no spin in the narrower cells, VASP's r²SCAN+rVV10 gave the saddles' heights over their two ends within 0.008 eV of this program's on average (1.0% of their mean size), and 0.04 eV at worst."], "search": "The learned potential PET-MAD relaxed 56 starts, and then 32 changes to the lowest. The starts brought the free molecule down onto the layer or into a hole in it, or took its poses from the clean face, so a lower form may lie behind a barrier. Some were set aside, as a spectator rose out of contact with the slab (5 starts). Another learned potential relaxed the lowest again. DFT relaxed 5 of the proposed structures.", "reaction": "RuO4(g) → RuO4*", "its_energy_eV": {"covered": {"r²SCAN+rVV10": -6.94, "optB88-vdW": -6.49, "RPBE": -3.57, "signs": "agree"}, "clean": {"rev-vdW-DF2": -7.87, "r²SCAN+rVV10": -8.28, "optB88-vdW": -8.34, "RPBE": -6.24}}, "rise_from_the_clean_face_eV": {"r²SCAN+rVV10": 1.34, "optB88-vdW": 1.86, "RPBE": 2.67, "signs": "agree"}, "entrance": "PET-MAD pressed the molecule through the layer onto the slab and lifted it off in several ways, and DFT relaxed only the highest point of the lowest one or two, with the height of its centre held and springs that keep its bonds from stretching far, which can raise it. A point whose layer then moved by over 0.8 Å is passed over, so the easiest way in may be lower. It lay 5.5 Å from the slab, and at -0.46 eV against the free molecule in rev-vdW-DF2. So no clear barrier over the gas was seen, but the potential may hide one further in. The layer moved by up to 0.4 Å in that relaxation, so a point further in may lie higher.", "in_rev-vdW-DF2": {"bonded": "Ru to 4 Al and 1 Ru; O to 2 Al (×4)", "bonded_on_the_clean_face": "Ru to 2 Al and 2 Ru; O to 2 Al (×4)", "bonds_to_the_slab_Å": {"Ru1–Al(s)": [2.45, 2.46, 2.46, 2.47], "Ru1–Ru(s)": [2.53], "O2–Al(s)": [1.9, 1.9], "O3–Al(s)": [1.88, 1.93], "O4–Al(s)": [1.89, 1.9], "O5–Al(s)": [1.89, 1.92]}, "own_bonds_Å": {"Ru1–O2": 2.05, "Ru1–O3": 2.02, "Ru1–O4": 2.02, "Ru1–O5": 2.06}, "bader_charge_e": -5.11, "bader_charges_e": {"Ru1": 0.42, "O2": -1.39, "O3": -1.38, "O4": -1.38, "O5": -1.39}, "work_function_eV": {"the_layer_alone": 4.18, "with_it": 4.58}, "wavenumbers_cm-1": "144 151 186 275 280 282 301 347 394 419 421 533 541 564 567", "to_the_nearest_spectators_Å": ["O3–H(l) 2.26", "O2–H(l) 2.29", "O5–H(l) 2.30"]}, "doubts": ["Some of these results are doubtful; see the notes after them."], "notes_on_the_results": {"doubts": ["RuO4* on the clean face moves an atom of the slab by 0.77 Å, so it doesn't simply lie on the face as that was cut."]}, "run_times": ["a search for a fragment's layers with the learned potential PET-MAD (168 atoms): 5,379 s on 16 vCPUs (AMD EPYC).", "anneals by molecular dynamics, and relaxations with a learned potential, and not DFT (119 atoms): 112 s on one shared H100.", "relaxations with a learned potential, and not DFT, 2 runs (119 to 124 atoms): 1 to 2 s each on one shared H100.", "rev-vdW-DF2 relaxation of a slab in our DFT code, 10 runs (119 to 124 atoms): 69 to 590 s each on 16 vCPUs (AMD EPYC, Intel Xeon).", "rev-vdW-DF2 single point on a slab in our DFT code, with a search for lower electronic states, 6 runs (119 to 124 atoms): 23 to 1,080 s each on 16 vCPUs (AMD EPYC, Intel Xeon).", "a search for a fragment's poses with the learned potential PET-MAD (89 atoms): 715 s on 16 vCPUs (AMD EPYC).", "a search for a fragment's poses among spectators with the learned potential PET-MAD (124 atoms): 1,458 s on 16 vCPUs (AMD EPYC).", "r²SCAN+rVV10 single point on a slab in our DFT code, with a search for lower electronic states, 4 runs (119 to 124 atoms): 153 to 207 s each on 16 vCPUs (AMD EPYC, Intel Xeon).", "optB88-vdW single point on a slab in our DFT code, with a search for lower electronic states, 4 runs (119 to 124 atoms): 61 to 140 s each on 16 vCPUs (AMD EPYC, Intel Xeon).", "RPBE single point on a slab in our DFT code, with a search for lower electronic states, 4 runs (119 to 124 atoms): 37 to 71 s each on 16 vCPUs (AMD EPYC, Intel Xeon).", "rev-vdW-DF2 force constants of an adsorbate by finite differences in our DFT code (124 atoms): 521 s on 16 vCPUs (Intel Xeon).", "rev-vdW-DF2 relaxation with a molecule's height held in our DFT code, with the learned potential PET-MAD choosing the steps, 2 runs (124 atoms): 229 to 446 s each on 16 vCPUs (AMD EPYC, Intel Xeon)."]}